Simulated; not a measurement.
{"formula": "PbMgNiF6", "space_group": "P-31c", "property": "altermagnetism and spin splitting", "method": {"name": "r²SCAN+U (U = 2.4 eV on Ni)", "program": "dft", "known_error": "Its classing of a given order agreed with a second analysis for all 137 antiferromagnets in our tests, so it is as sure as the calculated order and structure."}, "notes": ["These values belong to the calculated collinear order, which may well not be the real one, and another order would have others.", "The values leave out spin–orbit coupling.", "The remaining notes are on the crystal's structure and ground state.", "In our tests on five chlorides and bromides, the gap in r²SCAN with a U was up to 1.5 eV too narrow. We have tested no fluoride, whose gap may be several eV too narrow.", "With spin–orbit coupling a gap in r²SCAN+U is usually too narrow, so it needn't be nearer the real one than the gap without.", "r²SCAN+U can choose the wrong magnetic order, or give one to a crystal that really has none."], "caution": "The crystal's structure or ground state is in some doubt; see the notes after the results.", "structure": {"cell": {"a": 5.27, "c": 10.515}, "sites": [["Pb", "2b", 0, 0, 0], ["Mg", "2c", "1/3", "2/3", 0.25], ["Ni", "2d", "2/3", "1/3", 0.25], ["F", "12i", 0.0031, 0.3702, 0.1458]], "relaxed_in": "r²SCAN+U (U = 2.4 eV on Ni)", "starting_structure": "a calculated one from the Alexandria database"}, "values": {"is_altermagnet": false, "largest_spin_moment_within_a_sphere_μB": 1.75}, "ground_state": {"method": "r²SCAN+U", "program": "dft", "energy_above_hull_meV_per_atom": 22, "magnetic_order": "antiferromagnetic", "kind_of_order_is_decided_in_this_method": false}, "notes_on_the_results": {"notes": ["In the calculated order, spins are parallel out to 5.27 Å, and opposed in all of the Ni–Ni pairs at 6.07 Å and in all at 8.04 Å. The real crystal's pattern can be another.", "It isn't an altermagnet, since an inversion takes one spin's atoms to the other's, which makes the two spins' bands the same at every k-point. None of the orders that were searched is one.", "The remaining notes are on the crystal's structure and ground state.", "The magnetic order is undecided, since the lowest states are too close to rank with confidence.", "The gap depends on the order: in r²SCAN+U and on the same k-points, another state, with a net moment of 2.0 μB per formula unit, has a gap that is 0.18 eV narrower."]}}